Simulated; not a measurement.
{"formula": "Mg5(BO3)3F", "space_group": "Pnma", "property": "point defect", "of": {"defect": "F vacancy"}, "method": {"name": "r²SCAN supercell at one k-point, searched from several starting structures in PBEsol, corrected for its size, and set against HSE06's band edges", "program": "VASP 6.6.1, with our DFT code for the band edges and the permittivity, and pydefect 0.10.1 for the correction", "known_error": "Seven anion vacancies' levels were 0.6 eV from measured ones on average; formation energies were 0.5 eV off for Schottky and Frenkel pairs, nearly all in halides, and a like calculation of neutral oxygen vacancies was 0.8 eV off."}, "notes": ["Charges from +1 to −1 were calculated, in a supercell of 144 atoms whose images lie 9.1 Å apart. There, at one mean-value k-point, away from Γ, VASP relaxed six defect structures with PBEsol, and then, with r²SCAN, the best at each charge that the defect held. A relaxation stops, often at its first step in the second functional, once it is predicted to gain under 4 meV more in the first or 8 meV in the second, and that gain is counted. One that runs out of steps may have up to 50 meV left. The size correction (after Kumagai and Oba) uses a static permittivity of 6.5 to 7.2 by axis.", "The remaining notes are on the crystal's structure and ground state.", "The gap in r²SCAN is typically 20 to 30% too narrow, by our tests."], "caution": "Some of these results are doubtful; see the notes after them.", "structure": {"cell": {"a": 10.046, "b": 14.822, "c": 4.528}, "sites": [["Mg", "4c", 0.0808, 0.25, 0.0027], ["Mg", "8d", 0.1312, 0.0571, 0.4996], ["Mg", "8d", 0.1515, 0.6487, 0.4891], ["B", "4c", 0.2223, 0.25, 0.4538], ["B", "8d", 0.0743, 0.576, 0.0354], ["O", "4c", 0.2537, 0.25, 0.7486], ["O", "8d", 0.0079, 0.1352, 0.8112], ["O", "8d", 0.0542, 0.5546, 0.7431], ["O", "8d", 0.1845, 0.5455, 0.194], ["O", "8d", 0.2007, 0.171, 0.2975], ["F", "4c", 0.4427, 0.25, 0.1849]], "relaxed_in": "r²SCAN", "starting_structure": "a calculated one from the Materials Project"}, "values": {"host_band_gap_eV": 7.27, "stable_charges": [1, 0, -1], "transition_levels": [{"charges": "+1/0", "above_valence_band_eV": 4.59, "below_conduction_band_eV": 2.68}, {"charges": "0/-1", "above_valence_band_eV": 5.58, "below_conduction_band_eV": 1.68}], "formation_energy_with_fermi_level_at_valence_band_top_eV": {"+1": -2.71, "0": 1.88, "-1": 7.46}, "formation_energy_with_fermi_level_in_mid_gap_eV": 0.92, "growth_for_these_energies": {"favours_the_defect": "most", "chemical_potentials_from_elements_at_0_K_eV": {"F": -5.26}, "in_equilibrium_with": ["solid Mg₃(BO₃)₂ from the Materials Project", "solid B₆O from the Materials Project", "solid MgO from the Materials Project"]}, "opposite_growth": {"chemical_potentials_from_elements_at_0_K_eV": {"F": -3.32}, "in_equilibrium_with": ["O₂ gas at 1000 K and 1 bar", "solid Mg₃(BO₃)F₃ from the Materials Project", "solid Mg₂B₂O₅ from the Materials Project"], "adds_to_formation_energy_eV": 1.94}, "unpaired_electrons": {"+1": 0, "0": 1, "-1": 0}, "capture_of_a_carrier": {"charge_before": 0, "captures": "hole", "zero_phonon_line_eV": 4.59, "relaxation_energy_eV": 1.56, "mean_phonon_energy_meV": 69, "huang_rhys_factor": 22.6, "classical_barrier_to_nonradiative_capture_eV": 1.47, "emission_peak_if_radiative_eV": 3.03, "emission_width_at_300_K_eV": 0.83}}, "ground_state": {"method": "r²SCAN", "program": "our DFT code", "energy_above_hull_meV_per_atom": 0, "magnetic_order": "none"}, "notes_on_the_results": {"notes": ["Aligned by the mean electrostatic potential, HSE06's valence-band top lies 0.90 eV below r²SCAN's, and its conduction-band bottom 0.21 eV above r²SCAN's, whose gap is 6.15 eV with the supercell's settings. Unless it is said below, a deep level stays put while those edges move, so its depth changes by that edge's shift.", "At a charge of +1, its 3 nearest Mg (at first 1.98 Å away) move about 0.2 Å outwards. At a charge of 0, with one unpaired electron, its 3 nearest Mg (at first 1.98 Å away) move by under 0.05 Å on average. At a charge of −1, its 3 nearest Mg (at first 1.98 Å away) move about 0.1 Å inwards.", "At a charge of 0 the defect can capture a hole from the valence-band top, which frees 4.59 eV. The atoms then move, by 2.5 amu^½ Å in mass-weighted distance, and give 1.56 eV to phonons, so the emission peaks at 3.03 eV. Of that relaxation, 0.39 eV is the correction for the cell's size, mostly for the ions' polarisation beyond it. The motion and its forces are only those within the cell. By the forces that set off that motion, the phonons' mean energy is 69 meV, and so the Huang–Rhys factor is 23. That makes the band 0.77 eV wide at half its height in the cold, and 0.83 eV at 300 K. The two states' parabolas cross 1.5 eV up, which is the classical barrier to capture without light. Any error in HSE06's gap passes into these energies. Stiff modes rule the phonons' mean energy, so the Huang–Rhys factor is a lower bound. The hole is taken from its band's edge, though by this method it first traps itself in this crystal, by 0.96 eV, which would lower the zero-phonon line by as much. In our tests in GaN, this method's emission peaks were 0.15 to 0.9 eV too low.", "F₂ and O₂ are taken as no richer than at 1000 K and 1 bar, and all else is at 0 K. With the Fermi level less than 2.71 eV above the valence-band top its energy is below zero, so it would form until it had pushed the Fermi level back.", "HSE06 often makes so wide a gap too narrow, by a few tenths of an eV or, in the widest, by over 2 eV, so levels may lie further from one edge or both than is given, and one just inside the true gap may be missed. The edges' error also passes into the formation energies of charged states, and of those with a shallow or localised carrier."]}, "run_times": {"this_property": ["Our DFT code, r²SCAN single point (72 atoms, 16 k-points): 11 s on 16 vCPUs (AMD EPYC).", "Our DFT code, HSE06 single point with band energies (72 atoms, 8 k-points, bands at 1 k-point): 3.1 min on 32 vCPUs (AMD EPYC).", "Our DFT code, r²SCAN single point with band energies (72 atoms, 32 k-points, bands at 4 k-points): 20 s on 16 vCPUs (AMD EPYC).", "Our DFT code, r²SCAN DFPT Γ-point phonons, permittivity and Born charges with their ground state (72 atoms, 16 k-points, further k-points of its own for the field's response): 5.1 min on 16 vCPUs (AMD EPYC).", "pydefect, finite-size charge corrections, 7 runs: 3 to 5 s each on 4 vCPUs (AMD EPYC), summing to 24 s.", "Its runs, timed or not, include those on the perfect crystal, and any on an element, but not those behind its hull of competing phases."]}}